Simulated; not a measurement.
{"formula": "TiTaNb3", "space_group": "C2/m", "property": "relaxed structure and formation energy", "method": {"name": "r²SCAN", "program": "dft", "known_error": "On alloys and other crystals with few anions or none in our tests, it missed measured formation enthalpies by 0.05 eV per atom and volumes by 1.5% on average. Its competing phases and elements may have used any of our builds. Put on one zero, their energies agreed within 0.13 meV per atom in nine of ten, but about one magnetic run in fifty ended in another state."}, "notes": ["A learned potential took the relaxation's first steps, and DFT finished it. No distortion of lower symmetry was looked for, except any that an order of spins or orbitals brings, so the crystal may be unstable against one.", "The values with spin–orbit coupling rest on a further run, with no atom moved. All the others leave it out.", "The hull is built from a list of measured and predicted phases of these elements, in the same method. Most of those were relaxed by a learned potential and then loosely by DFT, which in a few left the potential's cell as it was.", "In our tests the cohesive energies of 22 transition metals missed by 0.4 eV per atom on average, and a compound carries its elements' errors in proportion.", "The states at the Fermi level are averaged over about 0.1 eV.", "A label such as Nb1 counts that element's sites, in the structure's order.", "The formation energy is relative to ω-Ti (lower in r²SCAN than its usual form), bcc Ta and bcc Nb.", "Our list of phases has no other structure of this formula, so none was compared."], "structure": {"cell": {"a": 13.954, "b": 4.613, "c": 5.768, "beta": 106.13}, "sites": [["Ti", "4i", 0.1018, 0, 0.1567], ["Ta", "4i", 0.3045, 0, 0.46], ["Nb", "4i", 0.0988, 0, 0.6509], ["Nb", "4i", 0.2953, 0, 0.9474], ["Nb", "4i", 0.493, 0, 0.2414]], "relaxed_in": "r²SCAN", "before_relaxation": {"source": "a calculated one from the Alexandria database", "space_group": "C2/m", "cell": {"a": 13.984, "b": 4.638, "c": 5.775, "beta": 106.03}, "sites": [["Ti", "4i", 0.102, 0, 0.1565], ["Ta", "4i", 0.3042, 0, 0.4585], ["Nb", "4i", 0.0985, 0, 0.6509], ["Nb", "4i", 0.2958, 0, 0.9474], ["Nb", "4i", 0.4943, 0, 0.2427]]}}, "values": {"formation_energy_eV_per_atom": 0.016, "energy_above_hull_meV_per_atom": 19, "cohesive_energy_eV_per_atom": 6.37, "band_gap_eV": 0.0, "states_at_fermi_level_per_eV_per_atom": 1.42, "unenhanced_sommerfeld_coefficient_mJ_per_K2_per_mol_of_atoms": 3.34, "density_g_per_cm3": 9.45, "volume_Å3_per_atom": 17.83, "magnetic_order": "none", "formation_energy_with_spin_orbit_eV_per_atom": 0.014, "band_gap_with_spin_orbit_eV": 0.0, "states_at_fermi_level_with_spin_orbit_per_eV_per_atom": 1.41, "dimensions_of_bonding": 3, "is_polar": false, "nearest_neighbours_Å": {"Nb–Nb": 2.78, "Ta–Nb": 2.83, "Ti–Nb": 2.86}, "neighbours": {"Ti": "10 Nb at 2.86 to 3.29 Å, 3 Ta (1 at 2.88 and 2 at 3.21 Å) and 1 Ti at 2.91 Å", "Ta": "9 Nb at 2.83 to 3.35 Å, 2 Ta at 2.87 Å and 3 Ti (1 at 2.88 and 2 at 3.21 Å)", "Nb1": "8 Nb (4 at 2.79 to 2.82 and 4 at 3.31 to 3.34 Å), 3 Ta (2 at 2.83 and 1 at 3.35 Å) and 3 Ti (1 at 2.86, 1 at 2.91 and 1 at 3.29 Å)", "Nb2": "7 Nb (4 at 2.78 to 2.81 and 3 at 3.31 to 3.42 Å), 4 Ta (1 at 2.85, 1 at 2.92 and 2 at 3.31 Å) and 3 Ti (2 at 2.87 and 1 at 3.25 Å)", "Nb3": "8 Nb (5 at 2.79 to 2.93 and 3 at 3.34 to 3.42 Å), 2 Ta at 2.87 and 3.22 Å and 4 Ti (2 at 2.88 and 2 at 3.26 Å)"}, "lowest_mixture_of_other_formulas": [{"formula": "Ta3Nb13", "space_group": "Amm2", "share_of_atoms": 0.565, "formation_energy_eV_per_atom": -0.003, "structure_is_from": "Alexandria"}, {"formula": "Ta2Nb3", "space_group": "C2/m", "share_of_atoms": 0.235, "formation_energy_eV_per_atom": -0.005, "structure_is_by_analogy": true}, {"formula": "Ti", "share_of_atoms": 0.2}], "energy_above_that_mixture_meV_per_atom": 19}, "notes_on_the_results": {"notes": ["The relaxed crystal is itself among the listed phases, one from Alexandria.", "No lower state came from starting with parallel or opposed spins."]}, "run_times": {"relaxation_and_ground_state": ["The learned potential PET-MAD, first guess at the structure, which DFT may not use (10 atoms): 11 s on 4 vCPUs (AMD EPYC).", "r²SCAN single point, 5 runs (10 atoms): from 10 s (200 k-points, light settings) to 25 s (60 k-points, spin-polarised) on 4 vCPUs (AMD EPYC), summing to 81 s.", "r²SCAN single point, 17 runs: from 8 s (10 atoms, 200 k-points, spin-polarised, light settings) to 32 s (20 atoms, 128 k-points, spin-polarised, light settings) on 16 vCPUs (AMD EPYC), summing to 4.0 min.", "r²SCAN relaxation, 2 runs (10 atoms): 12 s (243 k-points, 6 steps) and 22 s (576 k-points, 5 steps) on 16 vCPUs (AMD EPYC).", "r²SCAN single point with band energies (10 atoms, 280 k-points, bands at 372 k-points): 14 s on 16 vCPUs (AMD EPYC).", "r²SCAN single point with density of states (10 atoms, 135 k-points, 1,080-point k-mesh for the density of states): 11 s on 16 vCPUs (AMD EPYC).", "r²SCAN+SOC single point with density of states (10 atoms, 135 k-points, 1,080-point k-mesh for the density of states): 42 s on 16 vCPUs (AMD EPYC).", "Together these used 98 vCPU-minutes."]}}